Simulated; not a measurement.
{"formula": "Sr3TiVO7", "space_group": "I4mm", "property": "magnetic ordering temperature, exchange couplings and magnons", "method": {"name": "r²SCAN linear response, with a classical Monte Carlo", "program": "The DFT code and UppASD 6.0.2", "known_error": "On insulators it came within a fifth of the measured ordering temperature for 10 of 16 in our first test, but within a quarter for only 3 of 11 in a second, where it gave 0.5 to 5 times the measured one."}, "notes": ["These values belong to the calculated collinear order, which may well not be the real one, and another order would have others.", "The spins are turned slightly, with all the electrons free to relax, and the energy is mapped on E = −Σ J e·e over pairs of unit vectors, so a positive J favours parallel spins.", "The response is on a k-mesh of 100 points, with 252 empty bands and a smearing of 0.05 eV.", "The response leaves out the U with which the crystal was relaxed.", "The Curie–Weiss temperature is much rougher than an ordering temperature, and can have the wrong sign where couplings compete.", "A coupling's neighbours are the number of such pairs that an atom of its first site has, on average.", "With the same couplings, quantum spins S would have mean-field and Curie–Weiss temperatures (S + 1)/S times as large as these classical ones.", "The remaining notes are on the crystal's structure and ground state.", "r²SCAN+U can choose the wrong magnetic order, or give one to a crystal that really has none.", "A U can give moments to a compound with one d electron that really has none, as it does the metal SrVO₃, and VO₂, whose ions really pair."], "caution": "Some of these results are doubtful; see the notes after them.", "values": {"neel_temperature_K": 103, "mean_field_temperature_K": 240, "curie_weiss_temperature_K": -234, "model_keeps_the_order": true, "magnon_bandwidth_meV": 144, "fastest_magnon_speed_km_per_s": 61, "slowest_magnon_speed_km_per_s": 0.0, "mean_spins_with_what_they_induce_μB": {"V": 0.87}, "chief_couplings": [{"pair": "V–V", "distance_Å": 3.91, "neighbours": 4, "spins": "opposed", "J_meV": -15.2}, {"pair": "V–V", "distance_Å": 5.53, "neighbours": 4, "spins": "parallel", "J_meV": -0.03}, {"pair": "V–V", "distance_Å": 7.82, "neighbours": 4, "spins": "parallel", "J_meV": 0.25}]}, "structure": {"cell": {"a": 3.911, "c": 20.034}, "sites": [["Sr", "2a", 0, 0, 0], ["Sr", "2a", 0, 0, 0.1766], ["Sr", "2a", 0, 0, 0.365], ["Ti", "2a", 0, 0, 0.7778], ["V", "2a", 0, 0, 0.5828], ["O", "2a", 0, 0, 0.4893], ["O", "2a", 0, 0, 0.6779], ["O", "2a", 0, 0, 0.8747], ["O", "4b", 0, 0.5, 0.0844], ["O", "4b", 0, 0.5, 0.276]], "relaxed_in": "r²SCAN+U (U = 1.4 eV on Ti and 1 eV on V)", "starting_structure": "a calculated one, made by putting other elements into a structure from the Materials Project or the Crystallography Open Database and relaxing it with the learned potential PET-OMat"}, "ground_state": {"method": "r²SCAN+U", "program": "dft", "energy_above_hull_meV_per_atom": 4, "magnetic_order": "antiferromagnetic", "kind_of_order_is_decided_in_this_method": false}, "notes_on_the_results": {"notes": ["In this calculation it has a gap of only 0.06 eV. That is judged on a k-mesh, between whose points so narrow a gap may close.", "All of one atom's couplings add up to: V +62.0 meV. In such a sum each counts as positive where it favours this order. The model fades them out between 7 and 14 Å, and each sum is of the faded ones, though the chief couplings are given whole. In the model, parallel spins lie 61 meV per spin above this order, with the structure held.", "In the model this order is stable against every small turn, so no spiral, canting or other order lies lower.", "In one direction its order has next to no stiffness, since its layers or chains are hardly coupled or since couplings cancel, and a lone layer or chain of such spins never quite orders. So the Monte Carlo's figure is only an estimate: the temperature at which the order spreads across the finite sample that was simulated, or across one of its layers. Whether and where the real crystal orders would depend on its anisotropy and on quantum fluctuations, which are left out.", "The magnons are from linear spin-wave theory without anisotropy. The highest magnons lie above this calculation's gap of about 0.06 eV, though the theory assumes that they lie far below the electrons' own excitations. So their bandwidth may be far too high.", "The remaining notes are on the crystal's structure and ground state.", "The magnetic order is undecided, since a last start reached a state below the one that is given, and no other orders were tried there.", "Relaxed from bonds that are long and short in turn from ion to ion, which the starting structure's symmetry forbids, the crystal reaches a state with parallel spins that lies 23 meV per V below the state that is given, with a gap of about 0.6 eV. That shifts atoms by up to 0.06 Å, and the gain includes any tilts or other moves that come with it. So it would distort, and the values are the undistorted crystal's."]}, "run_times": {"this_property": ["r²SCAN single point (24 atoms, 48 k-points, spin-polarised, light settings): 28 s on 4 vCPUs (AMD EPYC).", "r²SCAN single point with exchange couplings (24 atoms, 100 k-points, spin-polarised): 5.8 min on 16 vCPUs (AMD EPYC).", "UppASD, classical Heisenberg Monte Carlo temperature scan with the model's ground state and spin waves (2 spins and 68 couplings per cell, supercells of some thousands of spins): 25 s on 16 vCPUs (Intel Xeon).", "Together these used 1.7 vCPU-hours."]}}